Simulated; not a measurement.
{"formula": "ZrCr2", "space_group": "Fd-3m", "property": "the elastic constants, and the bulk, shear and Young's moduli", "method": {"name": "small strains, starting from the crystal as relaxed in PBE", "program": "our DFT code", "run_in": "PBE", "as_run": ["Our DFT code strained the relaxed crystal, in PBE."], "in_general": "The cell is strained slightly along each independent direction, its atoms are relaxed, and the elastic constants are read from the stresses, in the ground state's own method and magnetic order. The moduli are Hill's means for a dense polycrystal at 0 K. They say how a perfect crystal gives at first, and nothing of when it yields or breaks. Our DFT code, VASP or ABINIT gives the forces and stresses, and our own scripts fit the constants to them. Outside our DFT code they also relax the atoms, and they correct VASP's stress for its cutoff."}, "notes": ["Our DFT code strained the relaxed crystal, in PBE."], "values": {"bulk_modulus_in_GPa": 180, "shear_modulus_in_GPa": 56, "Young's_modulus_in_GPa": 151}, "structure": {"origin_choice": 2, "cell": {"a": 7.136}, "sites": [["Zr", "8a", 0.125, 0.125, 0.125], ["Cr", "16d", 0.5, 0.5, 0.5]], "relaxed_in": "PBE", "starting_structure": "a measured one from the Crystallography Open Database"}, "notes_on_the_results": {"notes": ["Elastic constants in GPa (atoms relaxed under strains of about 2%): C₁₁ = 249, C₁₂ = 146, C₄₄ = 58.4.", "A polycrystal, by Hill's mean: bulk modulus 180 GPa, shear modulus 55.6 GPa, Young's modulus 151 GPa, Poisson's ratio 0.36."]}, "run_times": {"this_calculation": ["Our DFT code, PBE relaxation in a fixed cell for the elastic constants, 2 runs (6 atoms, 14×14×14 k-mesh, 3 steps): 16 to 17 s each on 16 vCPUs (AMD EPYC)."]}}